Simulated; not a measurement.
{"formula": "RbAg2F3", "space_group": "Pmmn", "property": "band gap", "method": {"name": "HSE06, without phonons or spin–orbit coupling, but for the values that name the coupling", "program": "dft", "known_error": "In our tests on 80 compounds of Cu or Ag, HSE06 missed the measured gap by 0.35 eV on average, and was usually too narrow."}, "notes": ["HSE06's band edges were sought on its k-mesh, at points where the ground state's bands lie at or near their edges, and where its own levels pointed to a narrower gap. So a place that symmetry doesn't fix is usually taken from those bands, and is only rough.", "Coordinates of k are in the reciprocal axes of the conventional cell."], "values": {"band_gap_eV": 2.06, "gap_type": "indirect", "valence_top_at": "near k = (0.38, 0, 0.5)", "conduction_bottom_at": "Γ", "least_direct_gap_eV": 3.23, "least_direct_gap_at": "Γ", "band_gap_with_spin_orbit_eV": 2.03}, "structure": {"origin_choice": 2, "cell": {"a": 3.467, "b": 12.597, "c": 4.73}, "sites": [["Rb", "2a", 0.25, 0.25, 0.2155], ["Ag", "4e", 0.25, 0.5656, 0.2802], ["F", "2b", 0.25, 0.75, 0.2867], ["F", "4e", 0.25, 0.5718, 0.782]], "relaxed_in": "r²SCAN", "starting_structure": "a calculated one from the Alexandria database"}, "ground_state": {"method": "r²SCAN", "program": "dft", "energy_above_hull_meV_per_atom": 33, "band_gap_eV": 0.72, "magnetic_order": "none"}, "notes_on_the_results": {"notes": ["The gap with spin–orbit coupling is HSE06's, less the 0.03 eV that the coupling takes from the gap in r²SCAN on this structure."]}, "run_times": {"this_property": ["HSE06 single point with band energies (12 atoms, 96 k-points, bands at 5 k-points): 18 s on 16 vCPUs (AMD EPYC).", "r²SCAN+SOC single point with band energies (12 atoms, 80 k-points, with a search for the band edges over many further k-points): 9 s on 16 vCPUs (AMD EPYC).", "Together these used 7.2 vCPU-minutes.", "Of these, the runs added for a study of the band edges with spin–orbit coupling (methods run: r²SCAN+SOC) used 2.4 vCPU-minutes.", "A calculation may also rest on runs that weren't added for it."]}}